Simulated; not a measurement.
{"formula": "TiWC2", "space_group": "R-3m", "property": "plasma frequency and Fermi velocity", "method": {"name": "r²SCAN", "program": "The DFT code and BoltzTraP2 26.3.1", "known_error": "In our tests on 28 metals, its plasma frequencies missed the measured ones by 13% in the median and were mostly too high, most of all in the magnets Fe and FeSn, at 1.7 and 2.6 times the measured."}, "notes": ["BoltzTraP2 interpolated the bands from 512 irreducible k-points. The sums over the Fermi surface are at 300 K, without spin–orbit coupling. The plasma frequency is Drude's, unscreened. All electrons are taken to have one mean free path λ, which isn't calculated. Correlations that make electrons heavier are left out."], "values": {"plasma_frequency_eV": 5.69, "rms_fermi_velocity_1e5_m_per_s": 6.65, "resistivity_times_mean_free_path_1e-16_ohm_m2": 10.3, "lowest_plasma_frequency_eV": 4.96, "highest_plasma_frequency_eV": 6.01, "resistivity_times_mean_free_path_along_best_axis_1e-16_ohm_m2": 9.23, "resistivity_times_mean_free_path_along_worst_axis_1e-16_ohm_m2": 13.5}, "structure": {"cell": {"a": 3.059, "c": 15.089}, "sites": [["Ti", "3a", 0, 0, 0], ["W", "3b", 0, 0, 0.5], ["C", "6c", 0, 0, 0.2504]], "relaxed_in": "r²SCAN", "starting_structure": "a calculated one from the Alexandria database"}, "ground_state": {"method": "r²SCAN", "program": "dft", "energy_above_hull_meV_per_atom": 110, "magnetic_order": "none"}, "notes_on_the_results": {"notes": ["The plasma frequency is 6.01 eV in the ab plane and 4.96 along c, with a root mean square of 5.69. On their own k-mesh, these sums have 0.29 states per eV and atom at the Fermi level.", "The resistivity times λ is 9.23 × 10⁻¹⁶ Ω m² in the ab plane and 13.5 along c, with a harmonic mean of 10.3.", "The remaining notes are on the crystal's structure and ground state.", "The crystal lies 110 meV per atom above another structure of this formula, one from our own calculations in space group P6_3/mmc."]}, "run_times": {"this_property": ["r²SCAN single point with band energies, 3 runs (4 atoms, 1,323 k-points): from 10 s (bands at 213 k-points) to 12 s (bands at 512 k-points) on 4 vCPUs (Intel Xeon), summing to 33 s.", "BoltzTraP2, band interpolation and Boltzmann transport, 2 runs (4 atoms, 5 bands): 11 s (213 irreducible k-points) and 16 s (512 irreducible k-points) on 4 vCPUs (AMD EPYC).", "Together these used 4.0 vCPU-minutes."]}}